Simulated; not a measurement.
{"formula": "BiScS3", "space_group": "R3c", "property": "electric field gradients and quadrupole couplings", "method": {"name": "r²SCAN", "program": "dft", "known_error": "In our tests on 74 crystals, 83 quadrupole couplings of various elements lay typically 10% from the measured ones, and within 25% four times in five, though small ones can be far off."}, "notes": ["The gradients are for atoms at rest. Vzz is the tensor's principal value of largest size. A coupling is the size of eQVzz/h, for the isotope's tabulated quadrupole moment Q (Stone, IAEA, INDC(NDS)-0833, 2021, and for Bi arXiv:2503.19488). The gradients are calculated with harder PAW data than usual, which can change the gradients at elements other than Bi by about a tenth.", "Spin–orbit coupling is left out, which can move the gradients at and beside Bi. In our tests it moved some heavy elements' by next to nothing, and Bi's in Bi₂Se₃ by over half.", "The remaining notes are on the crystal's structure and ground state.", "Without spin–orbit coupling, the gap in r²SCAN of a compound of Pb, Bi or Po can be far wider than the real one, as it is in PbTe and Bi₂Te₃.", "With spin–orbit coupling a gap in r²SCAN is usually too narrow, so it needn't be nearer the real one than the gap without."], "values": {"sites": {"Bi": {"Vzz_1e21_V_per_m2": -3.22, "asymmetry": 0.0, "Vzz_axis": "along c", "isotope": "209Bi", "quadrupole_coupling_size_MHz": 32.8, "highest_NQR_line_MHz": 5.47}, "Sc": {"Vzz_1e21_V_per_m2": 0.33, "asymmetry": 0.0, "isotope": "45Sc", "quadrupole_coupling_size_MHz": 1.77, "highest_NQR_line_MHz": 0.38}, "S": {"Vzz_1e21_V_per_m2": 6.17, "asymmetry": 0.31, "isotope": "33S", "quadrupole_coupling_size_MHz": 10.3, "highest_NQR_line_MHz": 5.26}}}, "structure": {"cell": {"a": 6.83, "c": 17.834}, "sites": [["Bi", "6a", 0, 0, 0], ["Sc", "6a", 0, 0, 0.1996], ["S", "18b", 0.0614, 0.3481, 0.2727]], "relaxed_in": "r²SCAN", "starting_structure": "a calculated one, made by putting other elements into a structure from the Materials Project or the Crystallography Open Database and relaxing it with the learned potential PET-OMat"}, "ground_state": {"method": "r²SCAN", "program": "dft", "energy_above_hull_meV_per_atom": 38, "magnetic_order": "none"}, "notes_on_the_results": {"notes": ["By Löwdin's projections, Bi's p orbital along the axis of Vzz holds 0.70 electrons, and the two across it 0.69 each on average. These counts move charge from anions to cations, so they compare only between sites with like neighbours, and to about 0.03 electron. In our tests an imbalance of under 0.2 electron followed the gradient poorly."]}, "run_times": {"this_property": ["r²SCAN single point with electric field gradients (10 atoms, 196 k-points, 800 eV cutoff): 28 s on 4 vCPUs (AMD EPYC).", "r²SCAN single point (10 atoms, 196 k-points): 15 s on 4 vCPUs (AMD EPYC).", "Together these used 2.9 vCPU-minutes."]}}